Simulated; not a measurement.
{"formula": "RhZn", "space_group": "Pm-3m", "property": "relaxed structure and formation energy", "method": {"name": "r²SCAN", "program": "dft", "known_error": "On alloys and other crystals with few anions or none in our tests, it missed measured formation enthalpies by 0.05 eV per atom and volumes by 1.5% on average."}, "notes": ["A learned potential took the relaxation's first steps, and DFT finished it. No distortion of lower symmetry was looked for, except any that an order of spins or orbitals brings, so the crystal may be unstable against one.", "The hull is built from a list of measured and predicted phases of these elements, in the same method. Most of those were relaxed by a learned potential and then loosely by DFT, which in a few left the potential's cell as it was.", "In our tests the cohesive energies of 22 transition metals missed by 0.4 eV per atom on average, and a compound carries its elements' errors in proportion.", "The states at the Fermi level are averaged over about 0.1 eV.", "The formation energy is relative to fcc Rh and hcp Zn."], "values": {"formation_energy_eV_per_atom": -0.436, "energy_above_hull_meV_per_atom": 0, "cohesive_energy_eV_per_atom": 3.89, "band_gap_eV": 0.0, "states_at_fermi_level_per_eV_per_atom": 0.47, "unenhanced_sommerfeld_coefficient_mJ_per_K2_per_mol_of_atoms": 1.1, "density_g_per_cm3": 10.5, "volume_Å3_per_atom": 13.3, "magnetic_order": "none", "dimensions_of_bonding": 3, "is_polar": false, "nearest_neighbours_Å": {"Rh–Zn": 2.59}, "neighbours": {"Rh": "8 Zn at 2.59 Å and 6 Rh at 2.99 Å", "Zn": "8 Rh at 2.59 Å and 6 Zn at 2.99 Å"}, "lowest_mixture_of_other_formulas": [{"formula": "Rh3Zn4", "space_group": "R-3", "share_of_atoms": 0.778, "formation_energy_eV_per_atom": -0.451, "structure_is_from": "Alexandria"}, {"formula": "Rh3Zn", "space_group": "I4/mmm", "share_of_atoms": 0.222, "formation_energy_eV_per_atom": -0.202, "structure_is_from": "the Materials Project"}], "energy_above_that_mixture_meV_per_atom": -41}, "structure": {"cell": {"a": 2.985}, "sites": [["Rh", "1a", 0, 0, 0], ["Zn", "1b", 0.5, 0.5, 0.5]], "relaxed_in": "r²SCAN", "before_relaxation": {"source": "a calculated one from the Materials Project", "space_group": "Pm-3m", "cell": {"a": 2.99}, "sites": [["Rh", "1a", 0, 0, 0], ["Zn", "1b", 0.5, 0.5, 0.5]]}}, "notes_on_the_results": {"notes": ["Learned potentials relaxed some other structures of this formula and put them higher, and DFT didn't calculate them. The nearest is in space group P-6m2, and is estimated to lie about 110 meV per atom higher.", "The relaxed crystal is itself among the listed phases, one from the Materials Project, and the Materials Project or the COD lists a sample in its space group.", "No lower state came from starting with parallel spins."]}, "run_times": {"relaxation_and_ground_state": ["r²SCAN single point, 4 runs (2 atoms): from 1 s (2,048 k-points, light settings) to 5 s (2,048 k-points, spin-polarised, light settings) on 4 vCPUs, summing to 11 s.", "r²SCAN relaxation, 2 runs (2 atoms): 4 s (3,456 k-points, 4 steps) and 6 s (8,788 k-points, 3 steps) on 4 vCPUs (AMD EPYC).", "r²SCAN single point with band energies (2 atoms, 13×13×13 k-mesh, bands at 288 k-points): 2 s on 4 vCPUs (AMD EPYC).", "Together these used 92 vCPU-seconds."]}}